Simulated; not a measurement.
{"formula": "ScMg2Ni", "space_group": "Cmcm", "property": "electric field gradients and quadrupole couplings", "method": {"name": "r²SCAN", "program": "our DFT code", "known_error": "In our tests on 74 crystals, 83 quadrupole couplings of various elements lay typically 10% from the measured ones, and within 25% four times in five, though small ones can be far off."}, "notes": ["The gradients are for atoms at rest. Vzz is the tensor's principal value of largest size. A coupling is the size of eQVzz/h, for the isotope's tabulated quadrupole moment Q (Stone, IAEA, INDC(NDS)-0833, 2021).", "The gradient at Ni is less sure than the known error says. In our repeats of gradients over 0.3 × 10²¹ V/m² that passed our other checks, our DFT code's and VASP's sizes differed by over a quarter at 17 of 48 sites of Ni and 12 of 44 of Ir, against 4% of all others."], "caution": "Some of these results are doubtful; see the notes after them.", "values": {"sites": {"Sc": {"Vzz_1e21_V_per_m2": 3.09, "asymmetry": 0.33, "Vzz_axis": "along c", "isotope": "45Sc", "quadrupole_coupling_size_MHz": 16.4, "highest_NQR_line_MHz": 3.48}, "Mg": {"Vzz_1e21_V_per_m2": -1.08, "asymmetry": 0.01, "isotope": "25Mg", "quadrupole_coupling_size_MHz": 5.17, "highest_NQR_line_MHz": 1.55}, "Ni": {"Vzz_1e21_V_per_m2": -4.24, "asymmetry": 0.02, "isotope": "61Ni", "quadrupole_coupling_size_MHz": 16.6, "highest_NQR_line_MHz": 8.3}}}, "structure": {"cell": {"a": 3.502, "b": 10.128, "c": 8.562}, "sites": [["Sc", "4c", 0, 0.0732, 0.25], ["Mg", "8f", 0, 0.3566, 0.0561], ["Ni", "4c", 0, 0.7528, 0.25]], "relaxed_in": "r²SCAN", "starting_structure": "a guess, made by putting other elements into a known structure and scaling its cell"}, "ground_state": {"method": "r²SCAN", "program": "our DFT code", "energy_above_hull_meV_per_atom": 66, "magnetic_order": "none"}, "notes_on_the_results": {"notes": ["At Mg and Ni, a coarser mesh of k-points may change the gradient by up to a quarter, or by 0.04 × 10²¹ V/m² where it is small.", "The remaining notes are on the crystal's structure and ground state.", "Another structure of this formula, one from Alexandria in space group I4/mmm, lies 18 meV per atom below the crystal."]}, "run_times": {"this_property": ["Our DFT code, r²SCAN single point with electric field gradients, 2 runs (8 atoms): 16 s (1,280 k-points) and 27 s (2,688 k-points) on 16 vCPUs (Intel Xeon)."]}}